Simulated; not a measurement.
{"formula": "TiO2", "space_group": "I4_1/amd", "property": "phonon spectrum", "method": {"name": "harmonic phonons by finite displacements in r²SCAN", "program": "The DFT code for the forces and phonopy 4.13 for the interpolation, with our own scripts for the force constants and sums", "known_error": "In our tests of r²SCAN on insulators without moments, the highest optical frequency at Γ, without any longitudinal shift, was typically 1.3% from the measured one (91 crystals) and the entropy at 298 K 1.2% (62), with nine in ten within about 6 and 4%, but one soft polar mode was 30% too low."}, "notes": ["The force constants are from frozen waves at 10 distinct wavevectors, on a superlattice that is at least 10 Å across.", "The LO–TO splitting is from Born charges and ε∞ found by perturbation theory with r²SCAN.", "The optical frequencies at Γ are without the shift of the longitudinal modes.", "The sums over the modes are given whether or not the crystal survives to each temperature, and leave out anharmonicity and thermal expansion.", "An instability between the calculated wavevectors could be missed, as could a weak one to a uniform strain.", "The Debye temperature is that of a Debye spectrum with the same mean frequency, and can lie far from the usual one, which rests on the sound waves.", "The dispersion's lines are in the reciprocal axes of the conventional cell, and run from Γ up to the wave that doubles the primitive cell. A point with * is interpolated, which is least sure for the lowest branches, and can make a real mode imaginary. At ζ = 0 the longitudinal modes have their shift for that direction.", "Wavevectors q are in the reciprocal axes of the conventional cell.", "The remaining notes are on the crystal's structure and ground state.", "The gap in r²SCAN is typically 20 to 30% too narrow, by our tests."], "structure": {"origin_choice": 2, "cell": {"a": 3.778, "c": 9.584}, "sites": [["Ti", "4a", 0, 0.75, 0.125], ["O", "8e", 0, 0.25, 0.0823]], "relaxed_in": "r²SCAN", "starting_structure": "a measured one from the Crystallography Open Database"}, "values": {"has_imaginary_modes": false, "highest_frequency_cm-1": 865, "optical_frequencies_at_gamma_cm-1": [137, 137, 184, 184, 238, 238, 336, 384, 424, 424, 505, 522, 548, 631, 631], "highest_longitudinal_frequency_at_gamma_cm-1": 860, "frequencies_at_zone_boundary_cm-1": {"q = (0, 0, 1)": [72, 72, 151, 151, 165, 165, 247, 247, 280, 280, 394, 394, 494, 494, 633, 633, 659, 659], "q = (1/2, 0, 1/2)": [107, 144, 149, 200, 247, 278, 282, 283, 332, 378, 385, 434, 476, 512, 533, 625, 763, 808], "q = (1/2, 1/2, 0)": [119, 119, 178, 178, 340, 340, 360, 360, 389, 389, 462, 462, 503, 503, 606, 606, 824, 824]}, "dispersion_cm-1": {"(ζ, 0, 0)": {"ζ = 0": [0, 0, 0, 137, 137, 184, 184, 238, 336, 357, 384, 424, 505, 522, 548, 631, 631, 860], "ζ = 1/4*": [90, 100, 149, 177, 187, 232, 245, 266, 317, 377, 412, 435, 453, 495, 522, 633, 721, 860], "ζ = 1/2": [106, 144, 150, 200, 233, 281, 285, 294, 325, 378, 398, 425, 483, 502, 535, 625, 762, 809], "ζ = 3/4*": [105, 124, 172, 191, 201, 223, 279, 289, 312, 313, 397, 432, 479, 483, 518, 633, 740, 777], "ζ = 1": [72, 72, 151, 151, 165, 165, 247, 247, 280, 280, 394, 394, 494, 494, 633, 633, 659, 659]}, "(ζ, ζ, 0)": {"ζ = 0": [0, 0, 0, 137, 137, 184, 184, 238, 336, 357, 384, 424, 505, 522, 548, 631, 631, 860], "ζ = 1/8*": [64, 73, 141, 165, 185, 196, 221, 251, 350, 365, 402, 427, 476, 507, 520, 631, 701, 856], "ζ = 1/4": [122, 130, 152, 227, 235, 255, 290, 292, 384, 399, 411, 426, 455, 513, 527, 631, 774, 845], "ζ = 3/8*": [125, 143, 171, 189, 275, 329, 349, 355, 396, 397, 414, 464, 497, 498, 571, 625, 812, 832], "ζ = 1/2": [119, 119, 178, 178, 340, 340, 360, 360, 389, 389, 462, 462, 503, 503, 606, 606, 824, 824]}, "(0, 0, ζ)": {"ζ = 0": [0, 0, 0, 137, 137, 184, 184, 238, 238, 384, 424, 424, 505, 522, 548, 631, 631, 730], "ζ = 1/4*": [30, 30, 64, 138, 138, 181, 181, 243, 243, 373, 421, 421, 496, 520, 564, 631, 631, 725], "ζ = 1/2": [54, 54, 127, 142, 142, 175, 175, 257, 257, 344, 411, 411, 488, 513, 594, 632, 632, 711], "ζ = 3/4*": [68, 68, 147, 147, 168, 168, 189, 273, 273, 300, 400, 400, 488, 504, 627, 632, 632, 688], "ζ = 1": [72, 72, 151, 151, 165, 165, 247, 247, 280, 280, 394, 394, 494, 494, 633, 633, 659, 659]}}, "density_of_states": {"bin_width_cm-1": 50, "percent_of_modes": [0, 2, 9, 12, 6, 10, 8, 8, 9, 9, 8, 2, 5, 0, 1, 3, 6, 0]}, "mean_frequency_cm-1": 388, "mean_frequency_by_element_cm-1": {"Ti": 295, "O": 435}, "debye_temperature_of_the_mean_frequency_K": 745, "widest_gap_cm-1": 0, "zero_point_energy_meV_per_atom": 72.2, "vibrational_free_energy_meV_per_atom": {"50 K": 72, "100 K": 71, "200 K": 64, "298 K": 50, "600 K": -28, "1000 K": -185}, "vibrational_entropy_J_per_K_mol_atoms": {"50 K": 0.6, "100 K": 3.3, "200 K": 10.4, "298 K": 16.9, "600 K": 31.6, "1000 K": 43.6}, "isochoric_heat_capacity_J_per_K_mol_atoms": {"50 K": 1.8, "100 K": 6.5, "200 K": 14.2, "298 K": 18.4, "600 K": 22.9, "1000 K": 24.2}, "isochoric_specific_heat_at_298_K_J_per_g_K": 0.692, "mean_on_site_force_constant_N_per_m": {"Ti": 319, "O": 217}, "rms_displacement_along_one_axis_at_298_K_Å": {"Ti": 0.07, "O": 0.082}, "rms_displacement_along_one_axis_at_0_K_Å": {"Ti": 0.041, "O": 0.057}, "rms_displacement_by_axis_at_298_K_Å": {"Ti": {"c": 0.07, "perpendicular to c": 0.07}, "O": {"c": 0.072, "perpendicular to c": 0.086}}}, "measured": ["The measured heat capacity is 18.44 J/(K·mol of atoms), at 298 K (assessed by Robie and Hemingway, U.S. Geological Survey Bulletin 2131, 1995).", "The measured standard entropy is 16.63 J/(K·mol of atoms), at 298 K (assessed by Robie and Hemingway, U.S. Geological Survey Bulletin 2131, 1995).", "The measured highest Raman-active phonon that isn't an LO mode is 639 cm⁻¹, by Raman spectroscopy, on a powder (Li et al., Nature Communications, 2023).", "A measured heat capacity is at constant pressure, and so tends to lie above one at constant volume. It also includes any share of the spins and of the conduction electrons.", "A measured entropy includes any share of the spins and of the conduction electrons, and what expansion adds, which a value at a fixed volume leaves out.", "A measured frequency includes anharmonicity, which a harmonic one leaves out, and a mode that the measurement doesn't see can lie higher.", "Measured on TiO2 (rutile, P42/mnm): Debye temperature 726 K.", "Measured on TiO2 (tetragonal): Debye temperature 758 K (4 K).", "Measured on TiO2 (P42/mnm): Debye temperature 781 K (from elastic constants, from Voigt-Reuss-Hill speeds of measured elastic constants).", "Measured: heat capacity 55.3 J/(mol K) (anatase, 298.15 K).", "Measured: heat capacity 54.02 J/(mol K) (anatase).", "Measured: heat capacity 55.31 J/(mol K) (anatase, 298 K).", "Measured: highest zone-centre phonon 639 cm⁻¹ (anatase, powder, Raman).", "Measured: standard entropy 49.92 J/(mol K) (anatase, 298 K).", "Measured: standard entropy 50 J/(mol K), or 16.7 J/(K·mol of atoms) (anatase, 298.15 K)."], "ground_state": {"method": "r²SCAN", "program": "dft", "energy_above_hull_meV_per_atom": 0, "magnetic_order": "none"}, "notes_on_the_results": {"notes": ["The zone's boundary is listed only where a wave doubles the cell. The softest mode there has 73% of its kinetic energy on Ti and 27% on O, and moves the atoms mostly perpendicular to c. Ti moves furthest.", "The spectrum has no gap wider than 6 cm⁻¹."]}, "run_times": {"this_property": ["r²SCAN single point, 17 runs: from 6 s (6 atoms, 256 k-points) to 44 s (12 atoms, 128 k-points) on 4 vCPUs (Intel Xeon), summing to 10 min.", "r²SCAN single point, 19 runs (24 atoms, 64 k-points): 10 to 41 s each on 16 vCPUs, summing to 6.3 min.", "r²SCAN DFPT permittivity and Born charges with their ground state (6 atoms, 200 k-points, 480-point k-mesh for the field's response in a reduced basis): 2.1 min on 4 vCPUs (AMD EPYC).", "phonopy, phonon spectrum and thermal properties from given force constants (6 atoms): 3 s on 4 vCPUs (AMD EPYC).", "phonopy, phonon density of states from given force constants (6 atoms): 3 s on 4 vCPUs (AMD EPYC).", "phonopy, phonon dispersion from given force constants (6 atoms): 2 s on 4 vCPUs (AMD EPYC).", "Together these used 2.5 vCPU-hours."]}}